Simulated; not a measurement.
{"step": "the O vacancy + H₂ → 2 H on its cations", "site": "a vacancy of O", "place": "0.7 Å into the amorphous Al₂O₃ from interface 1, amorphous InGaZn₄O₇ under amorphous Al₂O₃", "stack": "amorphous Al₂O₃ on amorphous InGaZn₄O₇", "series": ["the reactions of one O vacancy (at O94, a vacancy of O) in a stack of amorphous Al₂O₃ on amorphous InGaZn₄O₇, by the reagent", "the step the O vacancy + H₂ → 2 H on its cations, at the O vacancy of amorphous Al₂O₃ in a stack of amorphous Al₂O₃ on amorphous InGaZn₄O₇, by its depth at interface 1, amorphous InGaZn₄O₇ under amorphous Al₂O₃"], "model": "The clean cell has 273 atoms and is 11.0 × 11.0 Å in the plane. It repeats 14 Å of amorphous InGaZn₄O₇ and 11 Å of amorphous Al₂O₃, with no vacuum. The periodic stack has 14 Å of amorphous InGaZn₄O₇ and 11 Å of amorphous Al₂O₃, with two abrupt interfaces and no hydrogen. Both glasses were melted and quenched together, with walls to keep their cations from mixing, on the learned potential NEP89, and then annealed on the learned potential PET-MAD, while a restraint kept the layers from polarising along the normal. This one was chosen from 10 that r²SCAN relaxed, by their energies, gaps, built-in fields and odd coordinations. r²SCAN aged it by keeping whichever of 490 local disturbances lowered it, and relaxed its atoms and its period at a fixed area. The disorder of so small a cell leaves a built-in field of about 0.6 V/nm in the amorphous Al₂O₃, in r²SCAN. It is one model of many possible local structures.", "method": "Plane-wave PAW DFT in our DFT code, with waves that fade out about a cutoff of 510 eV and end at 561, the one k-point (¼, ¼, ¼) and 0.01 eV of Gaussian smearing. A model of springs sketched routes for this step, with its possible partners and the sides from which they meet. A learned potential followed those, and proposed 3 routes. The meta-GGA r²SCAN took a single point at each one's top, and relaxed the ends of the lowest 2, with all atoms free in a fixed lattice. It ran a climbing-image nudged elastic band of five inner images on 1 of them. The values in the screened hybrid HSE06, the double range-separated hybrid HISS, r²SCAN+rVV10 and the GGA RPBE are single points on r²SCAN's structures. The periodic images of each stage's fitted dipole are removed by this study's own model of layered dielectrics. Every functional's start, top and end were solved with a search for lower electronic states. This is one step at one site of one model, and another mechanism can be lower. The energies have no vibrations, tunnelling or temperature.", "known_errors": "Against 10 measured activation energies of H₂'s reaction with dangling bonds and of the H's loss, with zero-point terms, HSE06 was 0.35 eV off on average (16% of their size). That missed our marks, but beat predicting no change between like cases. The others' mean misses were: HISS 0.36 eV (17%), r²SCAN 0.39 eV (18%). At the Si and Ge of a channel, its barriers counted from H₂ in the gas were on average 0.33 eV too low (21%), and its energies to free an H atom 0.48 eV too high (18%). Some of the measured barriers count from H₂ dissolved in the oxide, which could move that first error by 0.1 eV (6%) either way. Those are all in Si, SiGe, SiC or SiO₂, and no other material's, passivant's or step's energy was checked. In 162 cases drawn at random, a wider search from another seed found a top over 0.1 eV lower in r²SCAN for 11, by up to 1.05 eV (65% of its barrier). In 124 cases, VASP's r²SCAN barrier on the same structures differed by 0.01 eV on average (0.9%). A site alone was relaxed once from the clean stack's structure, with no search for lower forms. ", "notes": ["In r²SCAN the path passes a well of at least 0.37 eV, so it is more than one step, and only one of its tops was climbed.", "The hybrids' values are single points on r²SCAN's path.", "In HSE06, HISS, r²SCAN, r²SCAN+rVV10 and RPBE the start has two electrons in the stack's own bands, or on atoms further from the site. Its energy then may depend on this thin cell, so no barrier or reaction energy uses it.", "In HSE06, HISS, r²SCAN, r²SCAN+rVV10 and RPBE the top has an electron in the stack's own bands, or on atoms further from the site. Its energy then may depend on this thin cell, so no barrier or reaction energy uses it."], "conventions": "The reaction energy is the end's less the start's. Each is this route's own local minimum, with the reactants or the products side by side, and their lowest form can lie well under it. Atoms keep their numbers in the clean stack, but for added ones and the site's own H, which follow those, and z runs across the layers. Each near atom is given in one periodic image, so a bond may cross the cell's edge. An IAO charge is an atom's charge in our DFT code's intrinsic atomic orbitals.", "electrons_in_HSE06": {"gap of amorphous InGaZn₄O₇, eV": 2.47, "start": {"iao_charges": {"H274": 0.03, "H275": 0.11, "Al163": 1.3, "Al157": 1.29, "Zn48": 1.49}}, "top": {"iao_charges": {"H274": -0.15, "H275": -0.1, "Al163": 1.17, "Al157": 1.3, "Zn48": 1.41}, "hirshfeld_spins": {"Zn48": 0.23, "Al163": 0.17, "H274": 0.17, "H275": 0.15}}, "end": {"iao_charges": {"H274": -0.43, "H275": -0.28, "Al163": 1.19, "Al157": 1.18, "Zn48": 1.47}, "localised orbitals over the valence edge of amorphous InGaZn₄O₇": [{"eV": 0.06, "spin": "both", "filling": 1.0, "largest_shares": {"O137": 0.23, "H274": 0.14, "H275": 0.14, "O265": 0.05}}]}}, "run_times": ["r²SCAN relaxation in our DFT code (273 atoms): 41 s on 16 vCPUs (AMD EPYC).", "r²SCAN single point with a search for lower states in our DFT code, 5 runs (272 to 274 atoms): 156 to 667 s each on 16 vCPUs (AMD EPYC).", "sketches of the reaction's routes from a model of springs: 6 s on 2 vCPUs (AMD EPYC).", "searches for saddles and their ends with a learned potential, and not DFT (274 atoms): 47 s on one shared H100.", "r²SCAN single point in our DFT code, 3 runs (274 atoms): 56 to 78 s each on 16 vCPUs (AMD EPYC).", "r²SCAN relaxation of a reaction's end in our DFT code, 5 runs (272 to 274 atoms): 106 to 386 s each on 16 vCPUs (AMD EPYC).", "r²SCAN elastic band in our DFT code (274 atoms): 1,577 s on 16 vCPUs (AMD EPYC).", "HSE06 single point with a search for lower states in our DFT code, 3 runs (272 to 274 atoms): 36 to 45 s each on one H200.", "HSE06 single point with a search for lower states in our DFT code, 2 runs (274 atoms): 40 to 44 s each on one H100.", "HISS single point with a search for lower states in our DFT code, 5 runs (272 to 274 atoms): 52 to 98 s each on one H200.", "RPBE single point with a search for lower states in our DFT code, 5 runs (272 to 274 atoms): 116 to 250 s each on 16 vCPUs (AMD EPYC).", "r²SCAN+rVV10 single point with a search for lower states in our DFT code, 5 runs (272 to 274 atoms): 162 to 424 s each on 16 vCPUs (AMD EPYC, Intel Xeon).", "r²SCAN displacements of hydrogen in our DFT code, 3 runs (274 atoms): 290 to 685 s each on 16 vCPUs (AMD EPYC, Intel Xeon)."]}